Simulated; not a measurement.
{"formula": "SbSI", "space_group": "Pnma", "property": "the electronic permittivity and Born charges in a chosen functional, on the same structure", "method": {"name": "the electrons' response, starting from the crystal as relaxed in r²SCAN+rVV10", "program": "our DFT code", "settings": {"functional": "r2scan"}, "run_in": "r²SCAN", "as_run": ["Our DFT code calculated the response to a field by perturbation theory in r²SCAN, on the structure from r²SCAN+rVV10."], "by_quantity": ["birefringence: r²SCAN, on the structure from r²SCAN+rVV10, of the electrons alone, at long wavelengths; in size", "electronic permittivity: r²SCAN, on the structure from r²SCAN+rVV10", "refractive index: r²SCAN, on the structure from r²SCAN+rVV10, of the electrons alone, at long wavelengths"], "in_general": "Perturbation theory in the chosen functional, with no U, gives the electrons' response to a uniform field, with local fields and exchange and correlation. The structure and magnetic order stay the ground state's, so a difference between functionals is the electrons' alone. Against about 20 crystals' measurements, the mean permittivity in PBEsol was typically 10% high, in r²SCAN 4% high and in HSE06 2% off, more at narrow gaps. Our DFT code, or in a repeat VASP, gives the permittivity and the Born charges, and our own scripts impose the crystal's symmetry and the charges' sum rule, and take square roots for the indices."}, "notes": ["Our DFT code calculated the response to a field by perturbation theory in r²SCAN, on the structure from r²SCAN+rVV10."], "structure": {"cell": {"a": 8.633, "b": 4.087, "c": 10.227}, "sites": [["Sb", "4c", 0.1176, 0.25, 0.1238], ["S", "4c", 0.346, 0.25, 0.4548], ["I", "4c", 0.0088, 0.25, 0.6731]], "relaxed_in": "r²SCAN+rVV10", "starting_structure": "a measured one from the Crystallography Open Database"}, "values": {"electronic_permittivity_in_r²SCAN": 9.06, "refractive_index_in_r²SCAN": 3.009, "birefringence_in_r²SCAN": 0.952}, "notes_on_the_results": {"notes": ["Electronic permittivity ε∞, with the ions held: 6.39 along a, 12.11 along b and 8.68 along c, with a mean of 9.06. Well below the gap and above the vibrations, the mean gives a refractive index of 3.009, and the birefringence is 0.952.", "Born charges in e, as means over directions: Sb +4.28 (principal values +1.96, +3.90 and +6.96), S −2.21 (principal values −3.89, −2.05 and −0.71), I −2.06 (principal values −3.08, −2.48 and −0.63)."]}, "run_times": {"this_calculation": ["Our DFT code, r²SCAN single point (12 atoms, 40 k-points): 15 s on 4 vCPUs (Intel Xeon).", "Our DFT code, r²SCAN DFPT permittivity and Born charges with their ground state (12 atoms, 40 k-points, 672-point k-mesh for the field's response in a reduced basis): 4.6 min on 16 vCPUs (AMD EPYC).", "Together these used 75 vCPU-minutes."]}}